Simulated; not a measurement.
{"formula": "KLiZrO3", "space_group": "Cmcm", "property": "relaxed structure and formation energy", "method": {"name": "r²SCAN", "program": "dft", "known_error": "On oxides and halides in our tests, it missed measured formation enthalpies by 0.07 eV per atom and volumes by 1% on average. Its competing phases and elements may have used any of our builds. Put on one zero, their energies agreed within 0.13 meV per atom in nine of ten, but about one magnetic run in fifty ended in another state."}, "notes": ["A learned potential took the relaxation's first steps, and DFT finished it. No distortion of lower symmetry was looked for, except any that an order of spins or orbitals brings, so the crystal may be unstable against one.", "The hull is built from a list of measured and predicted phases of these elements, in the same method. Most of those were relaxed by a learned potential and then loosely by DFT, which in a few left the potential's cell as it was.", "In our tests the cohesive energies of 22 transition metals missed by 0.4 eV per atom on average, and a compound carries its elements' errors in proportion.", "A label such as O1 counts that element's sites, in the structure's order.", "The formation energy is relative to bcc K, bcc Li, ω-Zr (lower in r²SCAN than its usual form) and O₂ molecules.", "Our list of phases has no other structure of this formula, so none was compared.", "The gap in r²SCAN is typically 20 to 30% too narrow, by our tests."], "structure": {"cell": {"a": 3.271, "b": 11.852, "c": 8.4}, "sites": [["K", "4c", 0, 0.2732, 0.25], ["Li", "4c", 0, 0.553, 0.25], ["Zr", "4a", 0, 0, 0], ["O", "4c", 0, 0.9684, 0.25], ["O", "8f", 0, 0.3903, 0.5446]], "relaxed_in": "r²SCAN", "before_relaxation": {"source": "a calculated one from the Alexandria database", "space_group": "Cmcm", "cell": {"a": 3.314, "b": 12.105, "c": 8.498}, "sites": [["K", "4c", 0, 0.2753, 0.25], ["Li", "4c", 0, 0.5526, 0.25], ["Zr", "4a", 0, 0, 0], ["O", "4c", 0, 0.9682, 0.25], ["O", "8f", 0, 0.3909, 0.5437]]}}, "values": {"formation_energy_eV_per_atom": -2.809, "energy_above_hull_meV_per_atom": 18, "cohesive_energy_eV_per_atom": 5.58, "band_gap_eV": 4.19, "gap_is_direct": false, "least_direct_gap_eV": 4.49, "density_g_per_cm3": 3.78, "volume_Å3_per_atom": 13.57, "magnetic_order": "none", "dimensions_of_bonding": 3, "is_polar": false, "nearest_neighbours_Å": {"Li–O": 1.85, "Zr–O": 2.12, "K–O": 2.83}, "neighbours": {"K": "8 O (2 at 2.83, 2 at 2.84 and 4 at 3.07 Å) and 2 Li at 3.08 Å [1 more O at 3.61 Å]", "Li": "4 O (2 at 1.85 and 2 at 1.92 Å) [LiO₄, with angles of 101, 117 and 137°]", "Zr": "6 O (4 at 2.12 and 2 at 2.13 Å) [ZrO₆ octahedron, angles 79 to 101°]", "O1": "2 Li at 1.92 Å (117° apart), 2 Zr at 2.13 Å and 2 K at 2.83 Å", "O2": "1 Li at 1.85 Å, 2 Zr at 2.12 Å and 3 K (1 at 2.84 and 2 at 3.07 Å)"}, "shortest_distances_of_other_pairs_Å": {"Li–Zr": 2.73, "K–K": 3.27, "Li–Li": 3.27, "Zr–Zr": 3.27, "K–Zr": 3.78}, "lowest_mixture_of_other_formulas": [{"formula": "K3LiZr2O6", "space_group": "C2/m", "share_of_atoms": 0.56, "formation_energy_eV_per_atom": -2.762, "structure_is_from": "Alexandria"}, {"formula": "Li6Zr2O7", "space_group": "C2/c", "share_of_atoms": 0.3, "formation_energy_eV_per_atom": -2.779, "structure_is_from": "the Materials Project"}, {"formula": "K4Zr5O12", "space_group": "P-3m1", "share_of_atoms": 0.14, "formation_energy_eV_per_atom": -3.19, "structure_is_from": "the Materials Project"}], "energy_above_that_mixture_meV_per_atom": 18}, "notes_on_the_results": {"notes": ["Through its 4 O, Li shares edges with 4 Zr, and corners with 2 Li (Li–O–Li 117°). Through its 6 O, Zr shares edges with 4 Li and 2 Zr, and corners with 2 Zr (Zr–O–Zr 160°). That count leaves out K.", "No moments survive from a start with parallel spins.", "The band gap is indirect, from a point near k = (0.17, 0, 0.25) to the zone-boundary point k = (0.5, 0.5, 0). The least direct gap lies at a point near k = (0.44, 1, 0). Here k is in the reciprocal axes of the conventional cell."]}, "run_times": {"relaxation_and_ground_state": ["The learned potential PET-MAD, first guess at the structure, which DFT may not use (12 atoms): 15 s on 4 vCPUs (AMD EPYC).", "r²SCAN single point, 2 runs (12 atoms): 12 s (81 k-points, spin-polarised) and 24 s (288 k-points) on 4 vCPUs (Intel Xeon).", "r²SCAN relaxation (12 atoms, 81 k-points, 6 steps): 20 s on 4 vCPUs (Intel Xeon).", "r²SCAN single point with band energies, 2 runs (12 atoms, 81 k-points): 13 s (bands at 22 k-points) and 19 s (bands at 72 k-points) on 4 vCPUs (Intel Xeon).", "Together these used 6.9 vCPU-minutes."]}}